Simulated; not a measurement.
{"formula": "CoRh12Ir3", "space_group": "P4/mmm", "property": "relaxed structure and formation energy", "method": {"name": "r²SCAN", "program": "dft", "known_error": "On magnetic metals in our tests, it missed measured formation enthalpies by 0.08 eV per atom and volumes by 2% on average. Its competing phases and elements may have used any of our builds. Put on one zero, their energies agreed within 0.13 meV per atom in nine of ten, but about one magnetic run in fifty ended in another state."}, "notes": ["A learned potential took the relaxation's first steps, and DFT finished it. No distortion of lower symmetry was looked for, except any that an order of spins or orbitals brings, so the crystal may be unstable against one.", "The values with spin–orbit coupling rest on a further run, with no atom moved and the spins started along c. All the others leave it out.", "The hull is built from a list of measured and predicted phases of these elements, in the same method. Most of those were relaxed by a learned potential and then loosely by DFT, which in a few left the potential's cell as it was.", "In our tests the cohesive energies of 22 transition metals missed by 0.4 eV per atom on average, and a compound carries its elements' errors in proportion.", "The states at the Fermi level are averaged over about 0.1 eV.", "A label such as Rh1 counts that element's sites, in the structure's order.", "The formation energy is relative to ferromagnetic fcc Co (lower in r²SCAN than its usual form), fcc Rh and fcc Ir.", "Our list of phases has no other structure of this formula, so none was compared.", "r²SCAN puts the magnetic metals Cr, Fe and Co too low in energy beside many of their compounds, so one that has been made can seem unstable, most of all where that element is among its competing phases. In our tests, the formation energies of CoSb, Co₂P, Zr₂Co, HfCo₂, FeGe, FeSi and Cr₃Si lay about 0.1 to 0.2 eV per atom above measured ones, but those of Pt's alloys with Cr or Fe (CrPt₃, FePt, FePt₃ and Fe₃Pt) lay about as far below.", "r²SCAN can give a metal moments that are too large, or that the real one lacks, and can choose the wrong order."], "structure": {"cell": {"a": 3.801, "c": 15.146}, "sites": [["Co", "1a", 0, 0, 0], ["Rh", "1c", 0.5, 0.5, 0], ["Rh", "1d", 0.5, 0.5, 0.5], ["Rh", "2h", 0.5, 0.5, 0.2488], ["Rh", "4i", 0, 0.5, 0.1225], ["Rh", "4i", 0, 0.5, 0.3738], ["Ir", "1b", 0, 0, 0.5], ["Ir", "2g", 0, 0, 0.2471]], "relaxed_in": "r²SCAN", "before_relaxation": {"source": "a calculated one from the Alexandria database", "space_group": "P4/mmm", "cell": {"a": 3.839, "c": 15.28}, "sites": [["Co", "1a", 0, 0, 0], ["Rh", "1c", 0.5, 0.5, 0], ["Rh", "1d", 0.5, 0.5, 0.5], ["Rh", "2h", 0.5, 0.5, 0.2484], ["Rh", "4i", 0, 0.5, 0.122], ["Rh", "4i", 0, 0.5, 0.3737], ["Ir", "1b", 0, 0, 0.5], ["Ir", "2g", 0, 0, 0.2475]]}}, "values": {"formation_energy_eV_per_atom": -0.001, "energy_above_hull_meV_per_atom": 19, "cohesive_energy_eV_per_atom": 5.71, "band_gap_eV": 0.0, "states_at_fermi_level_per_eV_per_atom": 1.06, "unenhanced_sommerfeld_coefficient_mJ_per_K2_per_mol_of_atoms": 2.49, "density_g_per_cm3": 14.2, "volume_Å3_per_atom": 13.67, "magnetic_order": "antiferromagnetic", "kind_of_order_is_decided_in_this_method": true, "net_moment_μB_per_formula_unit": 0.0, "formation_energy_with_spin_orbit_eV_per_atom": -0.007, "band_gap_with_spin_orbit_eV": 0.0, "states_at_fermi_level_with_spin_orbit_per_eV_per_atom": 1.07, "dimensions_of_bonding": 3, "is_polar": false, "nearest_neighbours_Å": {"Co–Rh": 2.66, "Rh–Rh": 2.66, "Rh–Ir": 2.68}, "neighbours": {"Co": "12 Rh (8 at 2.66 and 4 at 2.69 Å) [cuboctahedron]", "Rh1": "8 Rh at 2.66 Å and 4 Co at 2.69 Å [cuboctahedron]", "Rh2, Rh3 and Rh5": "4 Ir at 2.69 to 2.70 Å and 8 Rh at 2.68 to 2.70 Å [cuboctahedron]", "Rh4": "2 Co at 2.66 Å, 8 Rh (2 at 2.66, 4 at 2.69 and 2 at 2.70 Å) and 2 Ir at 2.68 Å [cuboctahedron]", "Ir1 and Ir2": "12 Rh at 2.68 to 2.70 Å [cuboctahedron]"}, "shortest_distances_of_other_pairs_Å": {"Co–Ir": 3.74, "Co–Co": 3.8, "Ir–Ir": 3.8}, "lowest_mixture_of_other_formulas": [{"formula": "Rh4Ir", "space_group": "I4/m", "share_of_atoms": 0.804, "formation_energy_eV_per_atom": -0.018, "structure_is_from": "Alexandria"}, {"formula": "Co7Rh6", "space_group": "R-3m", "share_of_atoms": 0.116, "formation_energy_eV_per_atom": -0.029, "structure_is_from": "our own calculations"}, {"formula": "Rh2Ir", "space_group": "Immm", "share_of_atoms": 0.08, "formation_energy_eV_per_atom": -0.025, "structure_is_from": "Alexandria"}], "energy_above_that_mixture_meV_per_atom": 19}, "run_times": {"relaxation_and_ground_state": ["The learned potential PET-OMat, first guess at the structure, which DFT may not use (16 atoms): 8 s on 4 vCPUs (Intel Xeon).", "r²SCAN single point, 4 runs (16 atoms): from 16 s (36 k-points, spin-polarised) to 50 s (200 k-points, spin-polarised, light settings) on 4 vCPUs (Intel Xeon), summing to 2.2 min.", "r²SCAN single point, 9 runs (spin-polarised): from 11 s (16 atoms, 256 k-points, light settings) to 88 s (32 atoms, 588 k-points) on 16 vCPUs, summing to 5.8 min.", "r²SCAN relaxation, 6 runs (spin-polarised): from 25 s (16 atoms, 196 k-points, 4 steps) to 3.9 min (32 atoms, 588 k-points, 3 steps) on 16 vCPUs (Intel Xeon), summing to 8.4 min.", "r²SCAN single point with band energies (32 atoms, 588 k-points, bands at 112 k-points, spin-polarised): 3.4 min on 16 vCPUs (Intel Xeon).", "r²SCAN single point with density of states (32 atoms, 40 k-points, 320-point k-mesh for the density of states, spin-polarised): 64 s on 16 vCPUs (Intel Xeon).", "r²SCAN+SOC single point with density of states (32 atoms, 40 k-points, 320-point k-mesh for the density of states): 4.5 min on 16 vCPUs (Intel Xeon).", "Together these used 6.3 vCPU-hours."]}}